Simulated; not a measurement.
{"formula": "Sr2AuAl7", "space_group": "P-4m2", "property": "Bader charges", "method": {"name": "r²SCAN, with Bader's analysis of the density", "program": "our DFT code", "known_error": "In our tests on over 100 crystals, our DFT code's and VASP's mean charges of an element differed by 0.01 e in the median, and by about 0.3 e at most, in perchlorates, where our DFT code's match a calculation with all the electrons."}, "notes": ["Sites are numbered by element in the order of the structure's list, and are given only where an element's atoms differ by 0.05 e or more.", "A Bader charge is not an oxidation state: in a salt it's usually smaller, and in an alloy it also counts how the atoms share the space.", "Our own script averages the atoms' charges, and gives any maximum of the density on a bond between two like atoms of a non-metal or metalloid to those atoms.", "Electrons between the atoms, as in an electride, count as an atom's unless the density has a maximum there.", "The values leave out spin–orbit coupling."], "caution": "The crystal's structure or ground state is in some doubt; see the notes after the results.", "values": {"mean_charges_e": {"Sr": 1.33, "Au": -2.14, "Al": -0.07}, "charges_of_unlike_sites_e": {"Al1": 0.18, "Al2": -0.11, "Al3": -0.11, "Al4": -0.77, "Al5": 0.52}, "mean_basin_volumes_Å3": {"Sr": 19.4, "Au": 32.7, "Al": 20.8}}, "structure": {"cell": {"a": 4.367, "c": 11.392}, "sites": [["Sr", "2g", 0, 0.5, 0.2461], ["Au", "1a", 0, 0, 0], ["Al", "1b", 0.5, 0.5, 0], ["Al", "1c", 0.5, 0.5, 0.5], ["Al", "1d", 0, 0, 0.5], ["Al", "2g", 0, 0.5, 0.6382], ["Al", "2g", 0, 0.5, 0.8705]], "relaxed_in": "r²SCAN", "starting_structure": "a calculated one from the Alexandria database"}, "ground_state": {"method": "r²SCAN", "program": "our DFT code", "energy_above_hull_meV_per_atom": 44, "magnetic_order": "none"}, "notes_on_the_results": {"notes": ["The remaining notes are on the crystal's structure and ground state.", "The crystal lies 44 meV per atom above another structure of this formula, one built by analogy with a form of La₂AuGa₇, in space group P4mm."]}, "run_times": {"this_property": ["Our DFT code, r²SCAN single point with Bader charges (10 atoms, 384 k-points): 39 s on 4 vCPUs (Intel Xeon)."]}}